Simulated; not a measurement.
{"formula": "Na2Ni7O14", "space_group": "P-1", "property": "magnetic ground state among collinear orders", "method": {"name": "r²SCAN+U (U = 2.4 eV on Ni)", "program": "dft", "known_error": "On oxides and halides with a U in our tests, it told rightly whether a magnet has a net moment or is an antiferromagnet in 158 of 184, missed measured ordered moments by 0.3 μB on average, and gave an order to 10 of 11 that really have none. Its competing phases and elements may have used any of our builds. Put on one zero, their energies agreed within 0.13 meV per atom in nine of ten, but about one magnetic run in fifty ended in another state."}, "notes": ["The moments are spins alone, and a site's is that within a sphere whose radius is about 0.4 of its atom's shortest bond.", "A label such as Ni1 counts that element's sites, in the structure's order.", "In our tests on oxides, the gap in r²SCAN with a U missed measured ones by 0.5 eV on average, and was about as often too wide as too narrow."], "caution": "Some of these results are doubtful; see the notes after them.", "values": {"magnetic_order": "antiferromagnetic", "kind_of_order_is_decided_in_this_method": true, "net_moment_μB_per_formula_unit": 0.0, "site_moments_μB": {"Ni1": [0.05, -0.05], "Ni2": [0.05, -0.05], "Ni3": [0.93, -0.93], "Ni4": [0.05, -0.05], "O1": [0.16, -0.16], "O6": [0.04, -0.04], "O7": [0.09, -0.09]}, "list_of_orders": [{"order": "the ground state's order (spins opposed in none of the Ni3–Ni3 pairs at 2.75 Å, all at 2.86 Å, none at 5.82 Å and all at 8.13 Å)", "energy_meV_per_magnetic_atom": -5.2}, {"order": "spins opposed in none of the Ni3–Ni3 pairs at 2.75 Å, all at 2.86 Å, all at 5.82 Å and none at 8.13 Å", "energy_meV_per_magnetic_atom": -5.0}, {"order": "spins opposed in none of the Ni3–Ni3 pairs at 2.75 Å, all at 2.86 Å, none at 5.82 Å and none at 8.13 Å", "energy_meV_per_magnetic_atom": -4.7}, {"order": "spins opposed in all of the Ni3–Ni3 pairs at 2.75 Å, all at 2.86 Å, all at 5.82 Å and none at 8.13 Å", "energy_meV_per_magnetic_atom": -4.6}, {"order": "parallel spins", "energy_meV_per_magnetic_atom": 0}]}, "structure": {"cell": {"a": 4.808, "b": 6.503, "c": 9.019, "alpha": 100.64, "beta": 94.47, "gamma": 103.57}, "sites": [["Na", "2i", 0.13, 0.7735, 0.2852], ["Ni", "1a", 0, 0, 0], ["Ni", "2i", 0.1314, 0.2748, 0.2857], ["Ni", "2i", 0.2913, 0.5765, 0.5717], ["Ni", "2i", 0.4364, 0.8618, 0.8577], ["O", "2i", 0.0032, 0.7096, 0.5273], ["O", "2i", 0.1355, 0.9865, 0.8112], ["O", "2i", 0.1696, 0.6035, 0.7657], ["O", "2i", 0.2643, 0.2587, 0.0945], ["O", "2i", 0.2984, 0.8779, 0.0488], ["O", "2i", 0.395, 0.5356, 0.3728], ["O", "2i", 0.4149, 0.137, 0.3238]], "relaxed_in": "r²SCAN+U (U = 2.4 eV on Ni)", "starting_structure": "a calculated one from the Materials Project"}, "ground_state": {"method": "r²SCAN+U", "program": "dft", "energy_above_hull_meV_per_atom": 47}, "notes_on_the_results": {"notes": ["By their coarse meshes of k-points, the list's energies can be several meV off.", "Spins are parallel out to 2.75 Å, and opposed in all of the Ni3–Ni3 pairs at 2.86 Å. The spins form (1 0 −1) layers 1.9 to 2.4 Å apart, two up and two down.", "This is the lowest state found from 17 collinear starts. The list's distances and energies, per magnetic atom, are from rougher runs with fewer k-points, on the structure relaxed from parallel spins. With the full k-points, and relaxed only where that promised a gain, this state lies 5.2 meV per magnetic atom below parallel spins. Relaxing this order promised next to no gain, so its structure is the one to which the parallel start relaxed. The list leaves out further states, from −4.6 up. The atoms that count as magnetic here are 2/7 of the Ni.", "The electrons with a U may settle in several states, and this is the lowest that a search found in this cell."]}}